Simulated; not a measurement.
{"formula": "KCdCl3", "space_group": "Pnma", "property": "Seebeck coefficient against doping and temperature", "of": {"carriers": "holes"}, "method": {"name": "Boltzmann equation at a constant relaxation time, on HSE06's bands with spin–orbit coupling, as our own script fitted them to its levels and r²SCAN's", "program": "The DFT code and BoltzTraP2 26.3.1", "known_error": "In our only tests with gaps over 1 eV in r²SCAN, on three oxides and TiCoSb, whose gaps reach 2.2 eV, it fell short of all 14 measured coefficients, typically by a third. Our checks add no k-points between the lines that a note describes, so a value can occasionally be off by several times what they show, above all where many bands cross near an edge, as in a supercell."}, "notes": ["Each mass is that of one parabolic band with as many holes and the same conductivity or Seebeck coefficient.", "The values without an axis are for grains of all orientations side by side.", "While one sign of carrier conducts, the coefficient depends on how the relaxation time changes with energy, and not on its length. The second set of values has scattering in proportion to the density of states, which in doped crystals missed measurements by more, nearly always falling short, and sometimes had the wrong sign.", "Doping only moves the Fermi level in the static crystal's bands, which is crude at 10²¹ per cm³. Phonon drag and polarons are left out, and whether the crystal can be so doped or so heated isn't calculated.", "The remaining notes are on the crystal's structure and ground state.", "The gap of a halide in r²SCAN+rVV10 is typically 25 to 35% too narrow, by our tests."], "caution": "Some of these results are doubtful; see the notes after them.", "values": {"net_doping_per_cm3": [1e+18, 1e+19, 1e+20, 1e+21], "seebeck_coefficient_microvolt_per_K": {"300 K": [730, 532, 336, 148], "600 K": [803, 604, 406, 211], "900 K": [838, 639, 441, 243]}, "seebeck_coefficient_with_scattering_by_density_of_states_microvolt_per_K": {"300 K": [655, 457, 265, 102], "600 K": [763, 564, 367, 180], "900 K": [812, 614, 416, 222]}, "seebeck_coefficient_by_axis_microvolt_per_K": {"a": {"300 K": [726, 527, 330, 141], "600 K": [794, 596, 398, 202], "900 K": [827, 628, 430, 232]}, "b": {"300 K": [734, 536, 340, 155], "600 K": [808, 610, 412, 216], "900 K": [844, 645, 447, 250]}, "c": {"300 K": [738, 540, 343, null], "600 K": [null, null, null, null], "900 K": [null, null, null, null]}}, "conductivity_over_relaxation_time_1e18_per_ohm_m_s": {"300 K": [0.0095, 0.095, 0.93, 8.1], "600 K": [0.0065, 0.065, 0.64, 5.9], "900 K": [0.005, 0.05, 0.5, 4.7]}, "conductivity_over_relaxation_time_by_axis_1e18_per_ohm_m_s": {"a": {"300 K": [0.014, 0.14, 1.4, 12], "600 K": [0.0089, 0.089, 0.88, 8.0], "900 K": [0.0066, 0.066, 0.65, 6.1]}, "b": {"300 K": [0.012, 0.12, 1.2, 10], "600 K": [0.0085, 0.085, 0.84, 7.9], "900 K": [0.0068, 0.068, 0.67, 6.4]}, "c": {"300 K": [0.0028, 0.028, 0.27, null], "600 K": [null, null, null, null], "900 K": [null, null, null, null]}}, "fermi_level_below_the_valence_band_top_eV": {"300 K": [-0.15, -0.09, -0.03, 0.04], "600 K": [-0.37, -0.26, -0.14, -0.01], "900 K": [-0.61, -0.43, -0.25, -0.07]}, "conductivity_mass_in_electron_masses": {"300 K": [3.0, 3.0, 3.0, 3.5], "600 K": [4.4, 4.4, 4.4, 4.8], "900 K": [5.6, 5.6, 5.7, 6.0]}, "seebeck_mass_in_electron_masses": {"300 K": [6.3, 6.3, 6.3, 6.0], "600 K": [5.5, 5.5, 5.5, 5.3], "900 K": [4.8, 4.8, 4.8, 4.6]}, "highest_power_factor_over_relaxation_time_1e10_W_per_m_K2_s": {"300 K": 18, "600 K": 26, "900 K": 28}, "doping_at_that_power_factor_per_cm3": {"300 K": 7e+20, "600 K": 1e+21, "900 K": 1e+21}, "seebeck_coefficient_at_that_power_factor_microvolt_per_K": {"300 K": 175, "600 K": 211, "900 K": 243}, "gap_of_these_bands_eV": 5.06}, "structure": {"cell": {"a": 8.687, "b": 3.985, "c": 14.473}, "sites": [["K", "4c", 0.0766, 0.25, 0.1771], ["Cd", "4c", 0.3282, 0.25, 0.9441], ["Cl", "4c", 0.2034, 0.25, 0.7873], ["Cl", "4c", 0.3372, 0.25, 0.5104], ["Cl", "4c", 0.4776, 0.25, 0.1043]], "relaxed_in": "r²SCAN+rVV10", "starting_structure": "a calculated one from the Materials Project"}, "ground_state": {"method": "r²SCAN+rVV10", "program": "dft", "energy_above_hull_meV_per_atom": 0, "magnetic_order": "none"}, "notes_on_the_results": {"notes": ["The bands are r²SCAN's, corrected by a fit to HSE06's own levels at 36 k-points. Near the edges the fit misses a point that is left out of it by about 4 meV, on average.", "The bands have a gap of 5.06 eV, against a gap of 4.32 eV in r²SCAN with spin–orbit coupling.", "The sums count the calculated bands' states within 1.2 eV of the band edges, with BoltzTraP2's limit on the Fermi function's argument (fd._FD_XMAX) set to 60. For the second set, our script finds the mean squared velocity at each energy in bins of 0.005 meV, on up to eight randomly shifted k-meshes.", "BoltzTraP2 interpolated the bands from 540 k-points that symmetry leaves distinct, and misses further points near the edges by about 3 meV. The crystal's lattice planes lie up to 14.5 Å apart, so each k-point near a band edge was put on a line of 16 across the zone, at right angles to those planes. As a check, the sums were repeated with lines of half as many, and with a Fourier series that is smoother from one line to the next, each time with other random shifts. That changes the given tables of Seebeck coefficients and conductivities by 4% or less, with a coefficient's size taken as at least 86 μV/K and at most 500. Any that it changes by over 5%, or doesn't give, is null, as is an axis's coefficient wherever its conductivity is. So is any mass or power factor that rests on one, or itself changes by over 10%, or whose best doping isn't settled.", "The highest power factor is sought among the dopings of 10¹⁷ to 10²¹ per cm³ that give the coefficient the carriers' own sign, and leave the Fermi level within 0.5 eV of the gap. At 600 and 900 K it is still rising at one of those limits."]}, "run_times": {"this_property": ["r²SCAN single point, 2 runs (20 atoms): 17 s (20 k-points) and 27 s (84 k-points) on 4 vCPUs (AMD EPYC).", "r²SCAN single point with band energies (20 atoms, 20 k-points, bands at 45 k-points): 12 s on 16 vCPUs (AMD EPYC).", "r²SCAN single point with band energies, 2 runs (20 atoms, 20 k-points): 19 s (bands at 15 k-points) and 20 s (bands at 17 k-points) on 4 vCPUs (AMD EPYC).", "r²SCAN+SOC single point with band energies, 6 runs (20 atoms, 20 k-points): from 10 s (bands at 6 k-points) to 85 s (bands at 24 k-points) on 16 vCPUs, summing to 3.9 min.", "Gaussian-process model of a hybrid's correction to the bands, 3 runs: 2 s each on 4 vCPUs (AMD EPYC), summing to 6 s.", "HSE06+SOC single point with band energies, 4 runs (20 atoms, 10 k-points, light settings): from 2.1 min (bands at 6 k-points) to 3.5 min (bands at 9 k-points) on 32 vCPUs (Intel Xeon), summing to 11 min.", "r²SCAN+SOC single point with band energies, 6 runs (20 atoms, 20 k-points): from 85 s to 2.9 min (both of those: bands at 68 k-points) on 16 vCPUs (Intel Xeon), summing to 15 min.", "BoltzTraP2, band interpolation and Boltzmann transport, 3 runs (20 atoms, 27 bands): from 16 s (294 irreducible k-points) to 19 s (540 irreducible k-points) on 4 vCPUs (AMD EPYC), summing to 52 s.", "Together these used 11 vCPU-hours."]}}